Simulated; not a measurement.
{"property": "adsorption energy", "adsorbate": "H2S", "adsorbate_name": "hydrogen sulfide", "adsorbate_formula": "H2S", "surface": "bare Cu(100)", "series": ["Adsorption of the hydrides of Si, P, S and Cl on bare Cu(100), changing the element", "Adsorption of H2S on bare Cu, changing the face"], "definition": "The energy of the slab with one adsorbate, less those of the relaxed clean slab and the free adsorbate, so that a negative one means binding. It has no zero-point, thermal or spin–orbit term.", "method": "Plane-wave PAW DFT, with a dipole correction and Gaussian smearing of 0.2 eV, extrapolated to none. r²SCAN+rVV10 relaxed the slabs at a cutoff of 570 eV with a shifted 2×2 mesh, and their energies are single points with a shifted 4×4 mesh. rev-vdW-DF2, vdW-DF2 and RPBE each relaxed the lowest structure and its references again, with no search of its own (so a looser form may be lower in it) and with the slab scaled to its own lattice, at 510 eV (570 for vdW-DF2). The free adsorbate is in a box, at Γ with 0.01 eV of smearing. The DFT code's cutoffs are the middle of a smooth edge, and its single points have its search for lower electronic states. The slab's runs have no spin.", "slab": "The slab was cut from the bulk crystal, with 4 atomic layers. The lowest 2 are held at the bulk's places. Its cell has 64 Cu, and one adsorbate on one side, which is 0.99 per nm².", "search": "The learned potential PET-MAD with D3 and another learned potential proposed poses from 208 starts and 24 further moves. DFT took a few steps in 9 trials, and went on to relax 4. The search was for the whole molecule, and didn't look for its reactions, whose products may lie much lower. Starts were put in contact, so a barrier may lie between the gas and a structure here.", "known_errors": "Against 16 measured energies of NH₃ and small organic molecules on Cu, Ag, Au and Pt, r²SCAN+rVV10 failed our check. It missed them by 0.22 eV on average (31% of their mean), always binding too strongly, and changes between like cases by 0.22 eV (42%). The other methods' errors in the energies were 11% in rev-vdW-DF2, 34% in vdW-DF2 and 55% in RPBE (4 cases). Against the RPA on its own structures, on Cu, Ru, Mo and TiN, r²SCAN+rVV10 bound molecules more strongly by 0.42 eV on average (44%, in 38 cases), and atoms and radicals by 0.45 eV (12%, in 17). rev-vdW-DF2 did so by 21% and 13%. In 70 random cases, two searches that were at least as thorough as this one differed by over 0.05 eV in five (by up to 1.2 eV, or about 50%), and in a sixth only one of them found a minimum with the molecule whole. So a lower structure is missed in a few per cent or more. In 25 cases, 1.3 to 2 times the area moved the energy by 0.02 eV on average (1%), and 0.19 at most. On ten metallic faces two more held layers moved CO's and O's energies by 0.06 eV on average (2%), and by 0.13 at most.", "adsorption_energy_eV": {"r²SCAN+rVV10": -0.67, "rev-vdW-DF2": -0.54, "vdW-DF2": -0.33, "RPBE": -0.11}, "agreement": "The 4 functionals agree on the sign. They span 0.56 eV, or 84% of r²SCAN+rVV10's value.", "in_r²SCAN+rVV10": {"geometry": {"about": "A bond here is a distance within 0.4 Å of the sum of two covalent radii, or 0.3 Å with H.", "binding": "Its S is bonded to 1 Cu of the surface.", "bonds_to_the_surface": {"adsorbate S (which had bonds to 2 H) to surface Cu": {"ang": [2.34], "bond_index_ICOBI": [0.21]}}, "height_of_its_lowest_S_over_the_outermost_Cu_ang": 2.47, "its_most_changed_bonds_free_and_adsorbed_ang": {"S–H": [[1.341, 1.35], [1.341, 1.349]]}, "angles_free_and_adsorbed_deg": {"at its bonded S": [[91.9], [92.4]]}, "largest_move_in_the_slab_but_for_H_ang": {"Cu": 0.13}, "shortest_distance_to_its_periodic_images_ang": 8.68}, "parts_of_the_energy_eV": {"straining_the_slab": 0.04, "straining_the_adsorbate": 0.0, "joining_the_two_in_those_shapes": -0.71}, "rVV10's_term_within_the_whole_eV": -0.19, "bader_charges_e": {"net_on_the_adsorbate's_atoms": 0.08, "at_its_closest_bonds_before_and_after": {"adsorbate S (which had bonds to 2 H)": [0.06, 0.04], "surface Cu": [-0.02, 0.11]}}, "dipole_of_the_free_adsorbate_debye": 1.01, "work_function_clean_and_covered_eV": [4.66, 4.08], "d_band_centre_of_the_clean_site_from_the_fermi_level_eV": {"Cu": -2.5}, "vibrations": {"about": "Harmonic and unscaled. The slab is fixed but for atoms bonded to the adsorbate (unless 6.5 or more times as heavy as their partner), so some modes are partly the slab's. The zero-point change is with all of it fixed. The adsorbed list has only modes with over 12% of their kinetic energy on the adsorbate. Modes against the surface are rough, and those under 100 cm⁻¹ aren't listed.", "free_per_cm": [2717, 2702, 1202], "adsorbed_per_cm": [2619, 2610, 1166, 422, 392, 199, 112], "change_of_zero_point_energy_on_adsorption_eV": 0.05}, "other_relaxed_structures": [{"binding": "Its S is bonded to 2 Cu of the surface.", "closest_bonds": ["adsorbate S (which had bonds to 2 H) to surface Cu, 2.32 Å", "adsorbate S (which had bonds to 2 H) to surface Cu, 2.33 Å"], "energy_from_the_same_zero_eV": -0.61}], "structure": {"about": "In Å, from the slab's nearest atom, with z along the outward normal.", "cell_ang": [[10.07, 0.0, 0.0], [0.0, 10.07, 0.0], [0.0, 0.0, 22.0]], "adsorbate": ["S 0.01 -0.02 2.34", "H -1.29 -0.18 2.64", "H -0.03 1.30 2.64"], "nearest_atoms_of_the_slab": ["Cu 0.00 0.00 0.00", "Cu 0.00 2.55 -0.14", "Cu -2.55 0.00 -0.14", "Cu 0.00 -2.55 -0.14", "Cu 2.55 0.00 -0.14", "Cu -2.52 -2.52 -0.14", "Cu -2.52 2.52 -0.14", "Cu 2.52 2.52 -0.14", "Cu 2.52 -2.52 -0.14", "Cu 1.25 -1.25 -1.85"]}}, "as_the_other_functionals_relaxed_it": {"rev-vdW-DF2": {"lattice_longer_by_percent": 1.3, "bond_from_its_S_to_Cu_ang": 2.38}, "vdW-DF2": {"lattice_longer_by_percent": 5.4, "bond_from_its_S_to_Cu_ang": 2.6}, "RPBE": {"lattice_longer_by_percent": 3.2, "bond_from_its_S_to_Cu_ang": 2.5}}, "orbital_levels_from_the_vacuum_eV": {"about": "An empty level within 1.2 eV of the vacuum is left out.", "r²SCAN+rVV10": {"free_adsorbate": {"highest_filled": -6.54}}}, "runs_below": "They are those on the slab with its adsorbate, and any that ran out of memory. The references' had like inputs, and are left out with their warnings. The first steps were stopped after six on purpose, which the DFT code can call a failure.", "run_times": ["relaxations with a learned potential, and not DFT (67 atoms): 19 s on one shared H100.", "search for poses with the learned potential PET-MAD-S 1.6.0 and D3 (67 atoms): 375 s on 16 vCPUs (Intel Xeon).", "r²SCAN+rVV10 first steps from several poses in the DFT code, 3 runs (67 atoms): 235 to 862 s each on 8 vCPUs (AMD EPYC).", "r²SCAN+rVV10 relaxation, 3 runs (67 atoms): 47 to 75 s each on 8 vCPUs (AMD EPYC).", "r²SCAN+rVV10 forces at displaced structures, for vibrations, in the DFT code (67 atoms): 1,288 s on 8 vCPUs (AMD EPYC).", "r²SCAN+rVV10 single point, 4 runs (67 atoms): 136 to 544 s each on 16 vCPUs (AMD EPYC, Intel Xeon).", "rev-vdW-DF2 relaxation (67 atoms): 136 s on 8 vCPUs (AMD EPYC).", "rev-vdW-DF2 single point (67 atoms): 53 s on 16 vCPUs (AMD EPYC).", "vdW-DF2 relaxation (67 atoms): 168 s on 8 vCPUs (AMD EPYC).", "vdW-DF2 single point (67 atoms): 79 s on 16 vCPUs (AMD EPYC).", "RPBE relaxation (67 atoms): 126 s on 8 vCPUs (AMD EPYC).", "RPBE single point (67 atoms): 42 s on 16 vCPUs (AMD EPYC)."]}